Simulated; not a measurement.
{"formula": "KNaAg2I4", "space_group": "I222", "property": "effective masses", "method": {"name": "r²SCAN+rVV10 without spin–orbit coupling or phonons, as the bare bands' conductivity masses, averaged over each edge's carriers at 300 K", "program": "The DFT code and BoltzTraP2 26.3.1", "known_error": "In our tests against HSE06 with spin–orbit coupling, r²SCAN's mean masses were 8% off for the electrons of 12 semiconductors and 13% off for the holes of nine, which were mostly too light."}, "notes": ["A carrier's mass is the harmonic mean over directions.", "The distance to the next band is the least at one k-point, among the states within 0.1 eV of the edge.", "Spin–orbit coupling on its heavy atoms can change the masses markedly.", "Coordinates of k are in the reciprocal axes of the conventional cell.", "The remaining notes are on the crystal's structure and ground state.", "r²SCAN+rVV10 puts Cu's and Ag's filled d levels too high, so such a compound's gap is typically 1 to 2 eV too narrow, and can close."], "structure": {"cell": {"a": 7.93, "b": 8.361, "c": 8.729}, "sites": [["K", "2a", 0, 0, 0], ["Na", "2c", 0, 0, 0.5], ["Ag", "4j", 0, 0.5, 0.1653], ["I", "8k", 0.2421, 0.2076, 0.3169]], "relaxed_in": "r²SCAN+rVV10", "starting_structure": "a calculated one from the Alexandria database"}, "values": {"electron_mass_mₑ": 0.59, "electron_masses_by_direction_mₑ": {"along a": 0.46, "along b": 0.52, "along c": 1.0}, "electron_density_of_states_mass_mₑ": 0.59, "effective_density_of_conduction_states_at_300_K_per_cm3": 1.1e+19, "conduction_bottom_at": "Γ", "distance_to_the_next_conduction_band_eV": 1.48, "hole_mass_mₑ": 0.56, "hole_masses_by_direction_mₑ": {"along b": 0.38, "along a": 0.56, "along c": 1.0}, "hole_density_of_states_mass_mₑ": 0.59, "effective_density_of_valence_states_at_300_K_per_cm3": 1.1e+19, "valence_top_at": "zone-boundary point k = (0, 0, 1)", "distance_to_the_next_valence_band_eV": 0.92}, "ground_state": {"method": "r²SCAN+rVV10", "program": "dft", "energy_above_hull_meV_per_atom": 66, "magnetic_order": "none"}, "run_times": {"this_property": ["r²SCAN+rVV10 single point with band energies (8 atoms, 32 k-points, bands at 38 k-points): 32 s on 4 vCPUs (Intel Xeon).", "r²SCAN+rVV10 single point with band energies, 5 runs (8 atoms, 32 k-points): from 17 s (bands at 125 k-points) to 32 s (bands at 320 k-points) on 16 vCPUs (Intel Xeon), summing to 1.9 min.", "BoltzTraP2, band interpolation and Boltzmann transport (8 atoms, 2 bands, 425 irreducible k-points): 13 s on 4 vCPUs (AMD EPYC).", "Together these used 34 vCPU-minutes."]}}